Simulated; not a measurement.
{"formula": "C3H9N3O3", "space_group": "P-1", "property": "orbital make-up of the electronic states", "method": {"name": "r²SCAN+rVV10, with Löwdin's projections of the states", "program": "our DFT code", "known_error": "In our tests on 61 crystals, our DFT code and VASP agreed within 0.05 eV on a centre and 1 point on a share nine times in ten, but another choice of orbitals often changes a share by 10 to 60% of itself, and typically moves a centre by 0.1 eV, or by 0.3 for an early metal's d and 0.7 for a metal's p."}, "notes": ["Our DFT code projects the states on free atoms' orbitals, made orthogonal by Löwdin's method, and our own script averages over energy, so counts and shares are approximate.", "A shell's centre is the mean energy of the middle 80% of its filled states, over all its element's atoms, and its marks are the means around their 10% and 90% points. Its count includes its share of the bonds, so a formally empty shell has one too.", "Energies are from the valence-band top, and states are counted down to −12 eV. A shell may have gaps between its marks, so its centre is a mean and needn't be a level. Weight in a distant band can pull a mark far out, and the centre too.", "The shares of the highest filled and the lowest empty state are means over any states that are degenerate with them. Those within 0.3 eV can differ, since a flatter band nearby can outweigh that state.", "The rest of the states lies in shells that aren't named, such as most elements' outer s, or in no orbital, as between the atoms.", "The remaining notes are on the crystal's structure and ground state.", "In a crystal of molecules, the gap in r²SCAN+rVV10 was typically 35 to 45% narrower than by G₀W₀ in our tests."], "caution": "Some of these results are doubtful; see the notes after them.", "structure": {"cell": {"a": 6.54, "b": 6.637, "c": 7.943, "alpha": 72.24, "beta": 86.01, "gamma": 82.38}, "sites": [["C", "2i", 0.0382, 0.1616, 0.1956], ["C", "2i", 0.1861, 0.3034, 0.2187], ["C", "2i", 0.2, 0.283, 0.415], ["H", "2i", 0.0062, 0.8627, 0.1901], ["H", "2i", 0.0496, 0.3269, 0.4706], ["H", "2i", 0.1335, 0.4674, 0.1449], ["H", "2i", 0.2065, 0.6146, 0.8194], ["H", "2i", 0.2611, 0.919, 0.2011], ["H", "2i", 0.2649, 0.8649, 0.8251], ["H", "2i", 0.2569, 0.1206, 0.4907], ["H", "2i", 0.3372, 0.2609, 0.1642], ["H", "2i", 0.3067, 0.3894, 0.4294], ["O", "2i", 0.192, 0.3189, 0.8172], ["O", "2i", 0.4428, 0.0728, 0.8026], ["O", "2i", 0.4905, 0.6284, 0.1688], ["N", "2i", 0.1063, 0.9654, 0.1972], ["N", "2i", 0.1595, 0.7675, 0.818], ["N", "2i", 0.3825, 0.255, 0.8172]], "relaxed_in": "r²SCAN+rVV10", "starting_structure": "a measured one from the Crystallography Open Database"}, "values": {"filled_shells": {"C 2p": {"electrons_per_atom": 2.8, "centre_eV": -4.31, "lower_mark_eV": -8.4, "upper_mark_eV": -2.5}, "H 1s": {"electrons_per_atom": 0.6, "centre_eV": -5.63, "lower_mark_eV": -10.3, "upper_mark_eV": -2.5}, "O 2p": {"electrons_per_atom": 4.5, "centre_eV": -2.84, "lower_mark_eV": -8.0, "upper_mark_eV": -0.3}, "N 2p": {"electrons_per_atom": 3.3, "centre_eV": -5.73, "lower_mark_eV": -9.2, "upper_mark_eV": -0.7}}, "shares_within_0.3_eV_of_the_valence_band_top_percent": {"O 2p": 97, "N 2p": 2, "the rest": 1}, "shares_within_0.3_eV_of_the_conduction_band_bottom_percent": {"O 2p": 54, "N 2p": 37, "C 2p": 2, "H 1s": 1, "the rest": 5}, "shares_of_the_highest_filled_state_percent": {"O 2p": 97, "N 2p": 2, "the rest": 1}, "shares_of_the_lowest_empty_state_percent": {"O 2p": 50, "N 2p": 35, "C 2p": 4, "H 1s": 3, "the rest": 8}}, "ground_state": {"method": "r²SCAN+rVV10", "program": "our DFT code", "energy_above_hull_meV_per_atom": 317, "magnetic_order": "none"}, "notes_on_the_results": {"notes": ["What a shell has below the lowest energy that is counted, as in the 2s bands of N, O and F, is left out, so its count can be short. That limit may run through a band here, so the marks and centres of H 1s may depend on it.", "The remaining notes are on the crystal's structure and ground state.", "Another structure of this formula, a measured one (COD 2001741) in space group P2_1/c, made of separate C₂H₆O₂N₂ molecules, lies 61 meV per atom below the crystal."]}, "run_times": {"this_property": ["Our DFT code, r²SCAN+rVV10 single point with density of states (36 atoms, 4×4×4 k-mesh, 648-point k-mesh for the density of states): 1.8 min on 16 vCPUs (Intel Xeon)."]}}